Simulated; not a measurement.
{"formula": "BaVMoO6", "space_group": "C2", "property": "a calculation that gave no result", "of": {"calculation": "magnetocrystalline anisotropy", "settings": {"functional": "r2SCAN", "self-consistent": false}}, "method": {"name": "magnetocrystalline anisotropy, for the crystal as relaxed in r²SCAN+U (U = 1 eV on V and 2.7 eV on Mo)", "program": "dft"}, "notes": ["The remaining notes are on the crystal's structure and ground state.", "r²SCAN+U can choose the wrong magnetic order, or give one to a crystal that really has none.", "A U can give moments to a compound with one d electron that really has none, as it does the metal SrVO₃, and VO₂, whose ions really pair."], "caution": "The crystal's structure or ground state is in some doubt; see the notes after the results.", "structure": {"cell": {"a": 5.072, "b": 9.17, "c": 5.65, "beta": 92.17}, "sites": [["Ba", "2a", 0, 0, 0], ["V", "2b", 0, 0.3418, 0.5], ["Mo", "2b", 0, 0.6654, 0.5], ["O", "4c", 0.109, 0.5036, 0.3135], ["O", "4c", 0.2091, 0.2042, 0.2986], ["O", "4c", 0.2083, 0.7986, 0.3056]], "relaxed_in": "r²SCAN+U (U = 1 eV on V and 2.7 eV on Mo)", "starting_structure": "a calculated one from the Alexandria database"}, "ground_state": {"method": "r²SCAN+U", "program": "dft", "energy_above_hull_meV_per_atom": 91, "magnetic_order": "ferromagnetic", "kind_of_order_is_decided_in_this_method": false}, "notes_on_the_results": {"notes": ["The anisotropy is not settled, since second variation couldn't be solved, and self-consistent runs alone aren't made for an order of so low a symmetry. The finest k-mesh has 108 points, with a smearing of 0.05 eV.", "The remaining notes are on the crystal's structure and ground state.", "The magnetic order is undecided, since the lowest states are too close to rank with confidence.", "The gap depends on the order: in r²SCAN+U and on the same k-points, another state, with opposed spins and no net moment, has a gap that is 0.07 eV wider."]}, "run_times": {"this_calculation": ["r²SCAN single point with force-theorem magnetic anisotropy, stopped by an error (9 atoms, 81 k-points, spin-polarised): 21 s on 16 vCPUs (AMD EPYC).", "r²SCAN single point, 2 runs (9 atoms, spin-polarised): 28 s (81 k-points) and 32 s (108 k-points) on 4 vCPUs (AMD EPYC).", "pymatgen, Ewald sums of magnetic dipoles: 1 s on 4 vCPUs (AMD EPYC).", "Together these used 9.7 vCPU-minutes."]}}